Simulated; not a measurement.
{"formula": "Sr2Mg2As3", "space_group": "C2/m", "property": "Seebeck coefficient against doping and temperature", "of": {"carriers": "electrons"}, "method": {"name": "Boltzmann equation at a constant relaxation time, on HSE06's bands with spin–orbit coupling, as our own script fitted them to its levels and r²SCAN's", "program": "The DFT code and BoltzTraP2 26.3.1", "known_error": "In our tests on 16 doped crystals with gaps under 1 eV in r²SCAN, it missed 66 measured coefficients by 20 μV/K in the median, and nine in ten by under 70. Our checks add no k-points between the lines that a note describes, so a value can occasionally be off by several times what they show, above all where many bands cross near an edge, as in a supercell."}, "notes": ["Each mass is that of one parabolic band with as many electrons and the same conductivity or Seebeck coefficient. Those are of the electrons alone, and count the undoped crystal's own among them. The Seebeck mass is null where no such band was found.", "The values without an axis are for grains of all orientations side by side. In so low a symmetry the axes are the conductivity's principal ones, which are found anew at each doping and temperature.", "While one sign of carrier conducts, the coefficient depends on how the relaxation time changes with energy, and not on its length. The second set of values has scattering in proportion to the density of states, which in doped crystals missed measurements by more, nearly always falling short, and sometimes had the wrong sign.", "The highest power factor is sought among the dopings of 10¹⁷ to 10²¹ per cm³ that give the coefficient the carriers' own sign, and leave the Fermi level within 0.5 eV of the gap.", "Doping only moves the Fermi level in the static crystal's bands, which is crude at 10²¹ per cm³. Phonon drag and polarons are left out, and whether the crystal can be so doped or so heated isn't calculated."], "caution": "Some of these results are doubtful; see the notes after them.", "structure": {"cell": {"a": 16.411, "b": 4.413, "c": 12.309, "beta": 126.12}, "sites": [["Sr", "4i", 0.1134, 0, 0.4629], ["Sr", "4i", 0.2304, 0, 0.8311], ["Mg", "4i", 0.0878, 0, 0.156], ["Mg", "4i", 0.4595, 0, 0.1829], ["As", "4i", 0.1172, 0, 0.9654], ["As", "4i", 0.3463, 0, 0.6953], ["As", "4i", 0.4256, 0, 0.3782]], "relaxed_in": "r²SCAN+rVV10", "starting_structure": "a calculated one, made by putting other elements into a structure from the Materials Project or the Crystallography Open Database and relaxing it with the learned potential PET-OMat"}, "values": {"net_doping_per_cm3": [1e+18, 1e+19, 1e+20, 1e+21], "seebeck_coefficient_microvolt_per_K": {"300 K": [-506, -309, -122, 2], "600 K": [-574, -376, -181, -22], "900 K": [-521, -414, -219, -50]}, "seebeck_coefficient_with_scattering_by_density_of_states_microvolt_per_K": {"300 K": [-474, -278, -97, 22], "600 K": [-540, -342, -146, 23], "900 K": [-476, -377, -181, -2]}, "seebeck_coefficient_by_axis_microvolt_per_K": {"best conducting": {"300 K": [-505, -307, -126, -7], "600 K": [-582, -384, -190, -24], "900 K": [-482, -422, -227, -47]}, "second": {"300 K": [-509, -312, -118, 18], "600 K": [-566, -368, -171, -9], "900 K": [-573, -404, -207, -44]}, "third": {"300 K": [-495, -299, -120, 0], "600 K": [-568, -370, -176, -86], "900 K": [-510, -424, -233, -116]}}, "conductivity_over_relaxation_time_1e18_per_ohm_m_s": {"300 K": [0.055, 0.55, 5.1, 20], "600 K": [0.046, 0.46, 4.3, 19], "900 K": [0.041, 0.36, 3.4, 17]}, "conductivity_over_relaxation_time_by_axis_1e18_per_ohm_m_s": {"best conducting": {"300 K": [0.079, 0.79, 7.3, 39], "600 K": [0.067, 0.67, 6.4, 34], "900 K": [0.065, 0.55, 5.2, 30]}, "second": {"300 K": [0.078, 0.78, 7.3, 20], "600 K": [0.064, 0.63, 5.8, 20], "900 K": [0.052, 0.48, 4.4, 19]}, "third": {"300 K": [0.009, 0.089, 0.78, 2.0], "600 K": [0.007, 0.07, 0.64, 2.8], "900 K": [0.0064, 0.055, 0.52, 3.2]}}, "undoped_seebeck_coefficient_microvolt_per_K": {"600 K": -8, "900 K": 32}, "undoped_seebeck_coefficient_with_scattering_by_density_of_states_microvolt_per_K": {"600 K": 70, "900 K": 83}, "undoped_seebeck_coefficient_by_axis_microvolt_per_K": {"best conducting": {"600 K": 235, "900 K": 198}, "second": {"600 K": -548, "900 K": -361}, "third": {"600 K": 75, "900 K": 17}}, "undoped_conductivity_over_relaxation_time_1e18_per_ohm_m_s": {"600 K": 0.00049, "900 K": 0.019}, "undoped_conductivity_over_relaxation_time_by_axis_1e18_per_ohm_m_s": {"best conducting": {"600 K": 0.00095, "900 K": 0.039}, "second": {"600 K": 0.00044, "900 K": 0.016}, "third": {"600 K": 9.4e-05, "900 K": 0.0033}}, "undoped_carriers_of_each_sign_per_cm3": {"600 K": 5400000000000000.0, "900 K": 2.6e+17}, "fermi_level_above_the_conduction_band_bottom_eV": {"300 K": [-0.09, -0.03, 0.05, 0.28], "600 K": [-0.24, -0.11, 0.02, 0.27], "900 K": [-0.4, -0.22, -0.03, 0.25]}, "conductivity_mass_in_electron_masses": {"300 K": [0.51, 0.51, 0.55, 1.4], "600 K": [0.61, 0.62, 0.66, 1.5], "900 K": [0.77, 0.78, 0.83, 1.6]}, "seebeck_mass_in_electron_masses": {"300 K": [1.1, 1.1, 0.99, null], "600 K": [0.93, 0.93, 0.87, 0.36], "900 K": [0.84, 0.84, 0.81, 0.56]}, "highest_power_factor_over_relaxation_time_1e10_W_per_m_K2_s": {"300 K": 8.2, "600 K": 14, "900 K": 17}, "doping_at_that_power_factor_per_cm3": {"300 K": 6e+19, "600 K": 1e+20, "900 K": 1e+20}, "seebeck_coefficient_at_that_power_factor_microvolt_per_K": {"300 K": -166, "600 K": -181, "900 K": -187}, "gap_of_these_bands_eV": 1.0}, "ground_state": {"method": "r²SCAN+rVV10", "program": "dft", "energy_above_hull_meV_per_atom": 26, "magnetic_order": "none"}, "notes_on_the_results": {"notes": ["The bands are r²SCAN's, corrected by a fit to HSE06's own levels at 37 k-points. Near the edges the fit misses a point that is left out of it by about 3 meV, on average.", "The bands have a gap of 1.00 eV, against a gap of 0.70 eV in r²SCAN with spin–orbit coupling. HSE06 was made self-consistent on a thin k-mesh, which can widen a narrow gap by about 0.05 eV.", "Within 0.3 eV of their bottom, the conduction bands have minima at the zone-boundary point k = (1, 0, −0.5) (one valley) and at a point near k = (0.19, 0, 0.18) (2 valleys). Here k is in the reciprocal axes of the conventional cell. Valleys with a barrier of under 15 meV between them count as one. Where two bands cross, the interpolation can make the crossing look like a valley.", "The sums count the calculated bands' states within 1.2 eV of the band edges, with BoltzTraP2's limit on the Fermi function's argument (fd._FD_XMAX) set to 60. For the second set, our script finds the mean squared velocity at each energy in bins of 0.005 meV, on up to eight randomly shifted k-meshes.", "BoltzTraP2 interpolated the bands from 574 k-points that symmetry leaves distinct, and misses further points near the edges by about 1 meV. The crystal's lattice planes lie up to 9.9 Å apart, so each k-point near a band edge was put on a line of 12 across the zone, at right angles to those planes. As a check, the sums were repeated with lines of half as many, and with a Fourier series that is smoother from one line to the next, each time with other random shifts. That changes the given tables of Seebeck coefficients and conductivities by 2% or less, with a coefficient's size taken as at least 86 μV/K and at most 500.", "The undoped crystal's own electrons and holes change the coefficient by 10 μV/K or more up to 10¹⁸ per cm³ at 900 K, and the second set's often at heavier doping and lower temperature too. Those values hang on the gap, and on giving electrons and holes the same relaxation time.", "The undoped values hang on the gap, and the coefficient above all on the assumption that electrons and holes have the same relaxation time. At 600 K the two sets disagree even in its sign, so the bands alone don't settle it. At 600 K they hold only for a perfect crystal, since a real one's defects can outnumber so few carriers. At 300 K so few carriers cross the gap that they aren't given.", "The remaining notes are on the crystal's structure and ground state.", "At its size, the gap in r²SCAN+rVV10 is typically 20 to 40% too narrow, by our tests, and can be under half the real one."]}, "run_times": {"this_property": ["r²SCAN single point (14 atoms, 30 k-points): 12 s on 4 vCPUs (AMD EPYC).", "r²SCAN single point (14 atoms, 120 k-points): 9 s on 16 vCPUs (AMD EPYC).", "r²SCAN single point with band energies, 2 runs (14 atoms, 81 k-points): 18 s (bands at 65 k-points) and 25 s (bands at 139 k-points) on 16 vCPUs (AMD EPYC).", "r²SCAN single point with band energies (14 atoms, 81 k-points, bands at 11 k-points): 21 s on 4 vCPUs (AMD EPYC).", "r²SCAN+SOC single point with band energies, 7 runs (14 atoms, 81 k-points): from 16 s (bands at 7 k-points) to 41 s (bands at 36 k-points) on 16 vCPUs (AMD EPYC), summing to 3.4 min.", "Gaussian-process model of a hybrid's correction to the bands, 3 runs: 1 to 2 s each on 4 vCPUs (AMD EPYC), summing to 4 s.", "HSE06+SOC single point with band energies, 4 runs (14 atoms, 16 k-points, light settings): from 85 s (bands at 6 k-points) to 3.1 min (bands at 9 k-points) on 32 vCPUs (Intel Xeon), summing to 8.7 min.", "r²SCAN+SOC single point with band energies, 4 runs (14 atoms, 81 k-points): from 48 s (bands at 82 k-points) to 2.5 min (bands at 83 k-points) on 16 vCPUs (Intel Xeon), summing to 7.7 min.", "BoltzTraP2, band interpolation and Boltzmann transport, 3 runs (14 atoms, 8 bands): from 10 s to 11 s (both of those: 574 irreducible k-points) on 4 vCPUs (AMD EPYC), summing to 32 s.", "BoltzTraP2, band interpolation and search for valleys (14 atoms, 8 bands, 249 irreducible k-points): 3 s on 4 vCPUs (AMD EPYC).", "Together these used 7.9 vCPU-hours."]}}